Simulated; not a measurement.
{"formula": "Pd4Te3Br4", "space_group": "P-1", "property": "Bader charges", "method": {"name": "r²SCAN+rVV10, with Bader's analysis of the density", "program": "our DFT code", "known_error": "In our tests on over 100 crystals, our DFT code's and VASP's mean charges of an element differed by 0.01 e in the median, and by about 0.3 e at most, in perchlorates, where our DFT code's match a calculation with all the electrons."}, "notes": ["Sites are numbered by element in the order of the structure's list, and are given only where an element's atoms differ by 0.05 e or more.", "A Bader charge is not an oxidation state: in a salt it's usually smaller, and in an alloy it also counts how the atoms share the space.", "Our own script averages the atoms' charges, and gives any maximum of the density on a bond between two like atoms of a non-metal or metalloid to those atoms.", "The values leave out spin–orbit coupling."], "caution": "The crystal's structure or ground state is in some doubt; see the notes after the results.", "structure": {"cell": {"a": 8.488, "b": 8.473, "c": 8.669, "alpha": 73.03, "beta": 82.74, "gamma": 88.79}, "sites": [["Pd", "2i", 0.0151, 0.0804, 0.2014], ["Pd", "2i", 0.059, 0.2884, 0.4969], ["Pd", "2i", 0.2829, 0.9184, 0.5111], ["Pd", "2i", 0.4257, 0.3139, 0.1636], ["Te", "2i", 0.1187, 0.3628, 0.1909], ["Te", "2i", 0.3085, 0.0205, 0.2026], ["Te", "2i", 0.352, 0.218, 0.4783], ["Br", "2i", 0.0452, 0.2108, 0.8046], ["Br", "2i", 0.2291, 0.627, 0.5102], ["Br", "2i", 0.2782, 0.832, 0.823], ["Br", "2i", 0.4734, 0.3926, 0.8495]], "relaxed_in": "r²SCAN+rVV10", "starting_structure": "a calculated one from the Materials Project"}, "values": {"mean_charges_e": {"Pd": 0.09, "Te": 0.43, "Br": -0.41}, "charges_of_unlike_sites_e": {"Pd1": 0.09, "Pd2": 0.09, "Pd3": 0.06, "Pd4": 0.12}, "mean_basin_volumes_Å3": {"Pd": 18.9, "Te": 30.6, "Br": 32.1}}, "ground_state": {"method": "r²SCAN+rVV10", "program": "our DFT code", "energy_above_hull_meV_per_atom": 0, "magnetic_order": "none"}, "notes_on_the_results": {"notes": ["The remaining notes are on the crystal's structure and ground state.", "In our tests on compounds of Rh, Ir, Pd, Pt or Au with oxygen or a halogen, so narrow a gap in r²SCAN+rVV10 was typically 45 to 65% narrower than HSE06's, which may itself be too wide."]}, "run_times": {"this_property": ["Our DFT code, r²SCAN+rVV10 single point with Bader charges (22 atoms, 72 k-points): 47 s on 16 vCPUs (AMD EPYC)."]}}